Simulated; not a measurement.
{"formula": "Cs3RbOs2O8", "space_group": "P-3m1", "property": "effective masses", "method": {"name": "r²SCAN without spin–orbit coupling or phonons, as the bare bands' conductivity masses, averaged over each edge's carriers at 300 K", "program": "The DFT code and BoltzTraP2 26.3.1"}, "notes": ["A carrier's mass is the harmonic mean over directions.", "The distance to the next band is the least at one k-point, among the states within 0.1 eV of the edge.", "The masses are averaged over magnetic domains.", "Spin–orbit coupling on its heavy atoms can change the masses markedly.", "The moments are held in their order, which a real crystal may have lost at 300 K. Another order, even of nearly the same energy, can halve or double a heavy mass.", "Values are capped at 50 mₑ. A heavier mass is only rough, and the interpolation's noise can make it far too light.", "The remaining notes are on the crystal's structure and ground state.", "With spin–orbit coupling a gap in r²SCAN is usually too narrow, so it needn't be nearer the real one than the gap without.", "The magnetic orders were compared without spin–orbit coupling, which is strong on Os, and can change which is lowest.", "r²SCAN can choose the wrong magnetic order, or give one to a crystal that really has none."], "caution": "Some of these results are doubtful; see the notes after them.", "structure": {"cell": {"a": 6.521, "c": 8.503}, "sites": [["Cs", "1a", 0, 0, 0], ["Cs", "2d", "1/3", "2/3", 0.3429], ["Rb", "1b", 0, 0, 0.5], ["Os", "2d", "1/3", "2/3", 0.7967], ["O", "2d", "1/3", "2/3", 1.0046], ["O", "6i", 0.187, 0.813, 0.7123]], "relaxed_in": "r²SCAN", "starting_structure": "a calculated one from the Alexandria database"}, "values": {"electron_mass_mₑ": 15, "electron_masses_by_direction_mₑ": {"in the ab plane": 12, "along c": 42}, "electron_density_of_states_mass_mₑ": 9.6, "effective_density_of_conduction_states_at_300_K_per_cm3": 7.5e+20, "distance_to_the_next_conduction_band_of_its_spin_eV": 0.01, "hole_mass_mₑ": 29, "hole_masses_by_direction_mₑ": {"in the ab plane": 22, "along c": "over 50"}, "hole_density_of_states_mass_mₑ": 16, "effective_density_of_valence_states_at_300_K_per_cm3": 1.7e+21, "distance_to_the_next_valence_band_of_its_spin_eV": 0.0}, "ground_state": {"method": "r²SCAN", "program": "dft", "energy_above_hull_meV_per_atom": 27, "magnetic_order": "antiferromagnetic"}, "notes_on_the_results": {"notes": ["Holes: 22.1 mₑ in the ab plane and 69 along c, with a harmonic mean of 28.6. Their density-of-states mass, with all bands and valleys, is 16.5 mₑ. At the edge's own wavevector, the next band of its spin lies 0.06 eV lower. Among the states within 0.1 eV of the edge, that vertical distance falls to zero.", "The gap of these bands, 1.33 eV, is well under HSE06's, 2.52, so their edges may be other states than the real ones, or have other shapes.", "The magnetic cell is twice as large as the crystal's primitive cell. That folds the bands, so the next band can be the same one, brought from another wavevector.", "The remaining notes are on the crystal's structure and ground state.", "Without a U, the gap in r²SCAN of a compound with moments on an open d shell can be several times too narrow."], "on_the_method": {"known_error": "We have no test on magnets or on bands as narrow as its electrons' and holes', whose masses depend strongly on the functional, and whose real carriers often hop as small polarons."}}, "run_times": {"this_property": ["r²SCAN single point with band energies, 5 runs (28 atoms, 72 k-points, spin-polarised): from 21 s (bands at 34 k-points) to 3.3 min (bands at 320 k-points) on 16 vCPUs, summing to 8.9 min.", "BoltzTraP2, band interpolation and Boltzmann transport (28 atoms, 16 bands, 171 irreducible k-points): 7 s on 4 vCPUs (AMD EPYC).", "Together these used 2.4 vCPU-hours."]}}